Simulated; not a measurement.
{"formula": "Ca3Au8Bi", "space_group": "P3m1", "property": "Bader charges", "method": {"name": "r²SCAN, with Bader's analysis of the density", "program": "our DFT code", "known_error": "In our tests on over 100 crystals, our DFT code's and VASP's mean charges of an element differed by 0.01 e in the median, and by about 0.3 e at most, in perchlorates, where our DFT code's match a calculation with all the electrons."}, "notes": ["Sites are numbered by element in the order of the structure's list, and are given only where an element's atoms differ by 0.05 e or more.", "A Bader charge is not an oxidation state: in a salt it's usually smaller, and in an alloy it also counts how the atoms share the space.", "Our own script averages the atoms' charges, and gives any maximum of the density on a bond between two like atoms of a non-metal or metalloid to those atoms.", "Electrons between the atoms, as in an electride, count as an atom's unless the density has a maximum there.", "The values leave out spin–orbit coupling."], "values": {"mean_charges_e": {"Ca": 1.45, "Au": -0.55, "Bi": 0.02}, "charges_of_unlike_sites_e": {"Au1": -0.57, "Au2": -0.51, "Au3": -0.58, "Au4": -0.52}, "mean_basin_volumes_Å3": {"Ca": 14.0, "Au": 23.2, "Bi": 28.1}}, "structure": {"cell": {"a": 5.609, "c": 9.39}, "sites": [["Ca", "1a", 0, 0, 0], ["Ca", "1a", 0, 0, 0.3915], ["Ca", "1b", "1/3", "2/3", 0.5419], ["Au", "1c", "2/3", "1/3", 0.4546], ["Au", "1c", "2/3", "1/3", 0.9581], ["Au", "3d", 0.4973, 0.5027, 0.2157], ["Au", "3d", 0.8359, 0.1641, 0.6978], ["Bi", "1b", "1/3", "2/3", 0.9105]], "relaxed_in": "r²SCAN", "starting_structure": "a calculated one from the Alexandria database"}, "ground_state": {"method": "r²SCAN", "program": "our DFT code", "energy_above_hull_meV_per_atom": 69, "magnetic_order": "none"}, "run_times": {"this_property": ["Our DFT code, r²SCAN single point with Bader charges (12 atoms, 450 k-points): 1.7 min on 4 vCPUs (Intel Xeon)."]}}